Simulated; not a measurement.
{"formula": "Ba2ScTaS6", "space_group": "R-3m", "property": "relaxed structure and formation energy", "method": {"name": "r²SCAN", "program": "dft", "known_error": "On compounds other than oxides and halides in our tests, it missed measured formation enthalpies by 0.06 eV per atom and volumes by 1.6% on average. Its competing phases and elements may have used any of our builds. Put on one zero, their energies agreed within 0.13 meV per atom in nine of ten, but about one magnetic run in fifty ended in another state."}, "notes": ["A learned potential took the relaxation's first steps, and DFT finished it. No distortion of lower symmetry was looked for, except any that an order of spins or orbitals brings, so the crystal may be unstable against one.", "The values with spin–orbit coupling rest on a further run, with no atom moved. All the others leave it out.", "The hull is built from a list of measured and predicted phases of these elements, in the same method. Most of those were relaxed by a learned potential and then loosely by DFT, which in a few left the potential's cell as it was.", "In our tests the cohesive energies of 22 transition metals missed by 0.4 eV per atom on average, and a compound carries its elements' errors in proportion.", "A label such as Ba1 counts that element's sites, in the structure's order.", "Our list of phases has no other structure of this formula, so none was compared."], "caution": "Some of these results are doubtful; see the notes after them.", "structure": {"cell": {"a": 6.947, "c": 35.265}, "sites": [["Ba", "6c", 0, 0, 0.1275], ["Ba", "6c", 0, 0, 0.292], ["Sc", "6c", 0, 0, 0.4127], ["Ta", "3a", 0, 0, 0], ["Ta", "3b", 0, 0, 0.5], ["S", "18h", 0.1629, 0.8371, 0.0398], ["S", "18h", 0.165, 0.835, 0.4591]], "relaxed_in": "r²SCAN", "before_relaxation": {"source": "a calculated one from the Alexandria database", "space_group": "R-3m", "cell": {"a": 6.974, "c": 35.433}, "sites": [["Ba", "6c", 0, 0, 0.1274], ["Ba", "6c", 0, 0, 0.2927], ["Sc", "6c", 0, 0, 0.4129], ["Ta", "3a", 0, 0, 0], ["Ta", "3b", 0, 0, 0.5], ["S", "18h", 0.1631, 0.8369, 0.0399], ["S", "18h", 0.1652, 0.8348, 0.459]]}}, "values": {"formation_energy_eV_per_atom": -1.952, "energy_above_hull_meV_per_atom": 39, "cohesive_energy_eV_per_atom": 5.33, "band_gap_eV": 0.44, "gap_is_direct": true, "least_direct_gap_eV": 0.44, "density_g_per_cm3": 4.68, "volume_Å3_per_atom": 24.56, "magnetic_order": "none", "formation_energy_with_spin_orbit_eV_per_atom": -1.951, "band_gap_with_spin_orbit_eV": 0.43, "least_direct_gap_with_spin_orbit_eV": 0.43, "dimensions_of_bonding": 3, "is_polar": false, "nearest_neighbours_Å": {"Ta–S": 2.41, "Sc–S": 2.48, "Ba–S": 3.47}, "neighbours": {"Ba1 and Ba2": "12 S at 3.47 to 3.66 Å", "Sc": "6 S (3 at 2.48 and 3 at 2.57 Å) and 1 Ta at 3.08 Å [ScS₆ octahedron, angles 84 to 92°]", "Ta1": "6 S at 2.41 Å [TaS₆ octahedron]", "Ta2": "6 S at 2.45 Å and 2 Sc at 3.08 Å [TaS₆ octahedron]", "S1 and S2": "1 Ta at 2.41 to 2.45 Å, 1 Sc at 2.48 to 2.57 Å (Ta–S–Sc 76 to 179°) and 4 Ba at 3.47 to 3.66 Å"}, "lowest_mixture_of_other_formulas": [{"formula": "Ba3Ta2S8", "space_group": "P2/m", "share_of_atoms": 0.65, "formation_energy_eV_per_atom": -1.817, "structure_is_from": "the Materials Project"}, {"formula": "BaSc2S4", "space_group": "Pnma", "share_of_atoms": 0.35, "formation_energy_eV_per_atom": -2.314, "structure_is_by_analogy": true}], "energy_above_that_mixture_meV_per_atom": 39}, "notes_on_the_results": {"notes": ["With a gap as narrow as this crystal's, r²SCAN can put the wrong valley lowest, as it does in Ge.", "Through its 12 S, Ba1 shares faces with 7 Ba, 3 Sc and 4 Ta, and corners with 9 Ba and 3 Sc. Through its 12 S, Ba2 shares faces with 7 Ba, 4 Sc and 3 Ta, and corners with 9 Ba and 3 Ta. Through its 6 S, Sc shares faces with 7 Ba and 1 Ta, and corners with 3 Ba and 3 Ta. Through its 6 S, Ta1 shares faces with 8 Ba, and corners with 6 Sc. Through its 6 S, Ta2 shares faces with 6 Ba and 2 Sc, and corners with 6 Ba.", "The formation energy is relative to bcc Ba, hcp Sc (ferromagnetic in r²SCAN, unlike the real metal; the moments lower that metal by about 40 meV per Sc atom), bcc Ta and orthorhombic S₈.", "No moments survive from a start with parallel spins.", "The band gap is direct, at Γ.", "In r²SCAN, a gap as narrow as this crystal's is often half the real one, or less."]}, "run_times": {"relaxation_and_ground_state": ["The learned potential PET-MAD, first guess at the structure, which DFT may not use (20 atoms): 16 s on 4 vCPUs (AMD EPYC).", "r²SCAN single point, 3 runs (20 atoms): from 13 s (36 k-points) to 24 s (108 k-points) on 4 vCPUs (AMD EPYC), summing to 55 s.", "r²SCAN single point (20 atoms, 128 k-points): 9 s on 16 vCPUs (AMD EPYC).", "r²SCAN relaxation (20 atoms, 49 k-points, 5 steps): 11 s on 16 vCPUs (AMD EPYC).", "r²SCAN single point with band energies (20 atoms, 49 k-points, bands at 35 k-points): 12 s on 16 vCPUs (AMD EPYC).", "r²SCAN single point with band energies (20 atoms, 49 k-points, bands at 3 k-points): 13 s on 4 vCPUs (AMD EPYC).", "r²SCAN+SOC single point with band energies (20 atoms, 36 k-points, bands at 8 k-points): 15 s on 16 vCPUs (AMD EPYC).", "Together these used 18 vCPU-minutes."]}}